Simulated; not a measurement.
{"formula": "TiO", "space_group": "P-62m", "property": "Raman spectrum", "method": {"name": "harmonic modes at Γ, from force constants by displacements in r²SCAN+U", "program": "The DFT code, with our own scripts for the modes and their symmetries", "known_error": "In our tests on 8 metals, half of 23 measured Raman lines were met within 2.1%, but three were 13 to 15% off."}, "notes": ["The lines' areas aren't calculated.", "Scattering by magnons is left out.", "The k-points can move a metal's low modes far: in our tests a denser mesh raised one by half in one metal, and made a large imaginary one real in another.", "The remaining notes are on the crystal's structure and ground state.", "r²SCAN+U can choose the wrong magnetic order, or give one to a crystal that really has none.", "A U can give moments to a compound with one d electron that really has none, as it does the metal SrVO₃, and VO₂, whose ions really pair."], "caution": "Some of these results are doubtful; see the notes after them.", "values": {"lines_allowed_by_symmetry": 6, "strongest_line_cm-1": null, "strongest_line_percent_of_area": null, "strongest_line_efficiency_1e-9_per_cm_per_sr": null, "total_efficiency_1e-9_per_cm_per_sr": null, "lines": [{"frequency_cm-1": 268, "symmetry": "E′", "kinetic_energy_and_motion": "Ti 89%"}, {"frequency_cm-1": 353, "symmetry": "E′", "kinetic_energy_and_motion": "Ti 99%"}, {"frequency_cm-1": 453, "symmetry": "E″", "kinetic_energy_and_motion": "O 100%; stretches Ti–O"}, {"frequency_cm-1": 477, "symmetry": "E′", "kinetic_energy_and_motion": "O 81%, Ti 19%; stretches Ti–O"}, {"frequency_cm-1": 492, "symmetry": "A1′", "kinetic_energy_and_motion": "O 100%"}, {"frequency_cm-1": 568, "symmetry": "E′", "kinetic_energy_and_motion": "O 82%, Ti 18%; stretches Ti–O"}], "optical_modes_by_where_symmetry_allows_them": {"Raman": "A1′ + E″", "infrared": "2A2″", "Raman and infrared": "4E′", "neither Raman nor infrared": "A1″ + A2′"}}, "structure": {"cell": {"a": 5.009, "c": 2.893}, "sites": [["Ti", "1a", 0, 0, 0], ["Ti", "2d", "1/3", "2/3", 0.5], ["O", "3f", 0.3917, 0, 0]], "relaxed_in": "r²SCAN+U (U = 1.4 eV on Ti)", "starting_structure": "a calculated one from the Materials Project"}, "ground_state": {"method": "r²SCAN+U", "program": "dft", "energy_above_hull_meV_per_atom": 13, "magnetic_order": "antiferromagnetic"}, "notes_on_the_results": {"notes": ["In r²SCAN+U the crystal has no gap, so any laser would be in resonance.", "A separate calculation of its harmonic spectrum, by frozen waves, found no imaginary mode at its own wavevectors.", "The remaining notes are on the crystal's structure and ground state.", "The lowest calculated mixture of competing phases rests on the fitted energy of Ti, with which that metal's compounds are usually off by 0.1 eV for each of its atoms, and seldom by over 0.3. Alloys and other metal-rich compounds of Ti are left out in r²SCAN+U, and one of them might lower the mixture.", "The crystal comes out as a metal with its U, which suits insulators: a U favours moments, and an order of charges or orbitals that would open a gap can be missed."]}, "run_times": {"this_property": ["r²SCAN+U finite-difference Γ-point phonons with their ground state (12 atoms, 900 k-points, spin-polarised): 13 min on 16 vCPUs (AMD EPYC)."]}}